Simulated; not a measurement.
{"formula": "Ca3CuSi3", "space_group": "C2/m", "property": "plasma frequency and Fermi velocity", "method": {"name": "r²SCAN", "program": "The DFT code and BoltzTraP2 26.3.1", "known_error": "In our tests on 28 metals, its plasma frequencies missed the measured ones by 13% in the median and were mostly too high, most of all in the magnets Fe and FeSn, at 1.7 and 2.6 times the measured."}, "notes": ["BoltzTraP2 interpolated the bands from 4591 irreducible k-points. The sums over the Fermi surface are at 300 K, without spin–orbit coupling. The plasma frequency is Drude's, unscreened. All electrons are taken to have one mean free path λ, which isn't calculated. Correlations that make electrons heavier are left out."], "structure": {"cell": {"a": 10.476, "b": 4.376, "c": 14.028, "beta": 111.49}, "sites": [["Ca", "4i", 0.0448, 0, 0.3832], ["Ca", "4i", 0.1007, 0, 0.9212], ["Ca", "4i", 0.2523, 0, 0.2299], ["Cu", "4i", 0.246, 0, 0.6027], ["Si", "4i", 0.3742, 0, 0.4594], ["Si", "4i", 0.3967, 0, 0.9238], ["Si", "4i", 0.4486, 0, 0.7684]], "relaxed_in": "r²SCAN", "starting_structure": "a calculated one from the Alexandria database"}, "values": {"plasma_frequency_eV": 2.58, "rms_fermi_velocity_1e5_m_per_s": 4.81, "resistivity_times_mean_free_path_1e-16_ohm_m2": 37.3, "lowest_plasma_frequency_eV": 1.62, "highest_plasma_frequency_eV": 3.45, "resistivity_times_mean_free_path_along_best_axis_1e-16_ohm_m2": 22.2, "resistivity_times_mean_free_path_along_worst_axis_1e-16_ohm_m2": 87.5}, "ground_state": {"method": "r²SCAN", "program": "dft", "energy_above_hull_meV_per_atom": 5, "magnetic_order": "none"}, "notes_on_the_results": {"notes": ["The plasma frequency is 3.45 eV along b, 2.34 at 9° from a and 1.62 at 9° from the normal to the ab plane, with a root mean square of 2.58. On their own k-mesh, these sums have 0.23 states per eV and atom at the Fermi level.", "The resistivity times λ is 22.2 × 10⁻¹⁶ Ω m² along b, 41.6 at 7° from a and 87.5 at 7° from the normal to the ab plane, with a harmonic mean of 37.3."]}, "run_times": {"this_property": ["r²SCAN single point with band energies, 12 runs (14 atoms, 144 k-points): from 15 s (bands at 82 k-points) to 79 s (bands at 1,531 k-points) on 16 vCPUs, summing to 8.0 min.", "BoltzTraP2, band interpolation and Boltzmann transport, 4 runs (14 atoms, 5 bands): from 3 s (82 irreducible k-points) to 14 s (1,690 irreducible k-points) on 4 vCPUs (AMD EPYC), summing to 24 s.", "BoltzTraP2, band interpolation and Boltzmann transport (14 atoms, 5 bands, 4,591 irreducible k-points): 39 s on 32 vCPUs (AMD EPYC).", "Together these used 2.5 vCPU-hours."]}}